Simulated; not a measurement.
{"formula": "SrLaAgSi3", "space_group": "Fmmm", "property": "phonon-limited electrical resistivity", "method": {"name": "Harmonic phonons and their coupling to the electrons by linear response in r²SCAN, without spin–orbit coupling, and then the Boltzmann equation, whose result our own script scales to the converged plasma energy", "program": "dft", "known_error": "In our tests it gave 0.35 to 1.6 times the measured resistivities of 37 compounds, and typically 0.85 times."}, "notes": ["The mesh of phonons stands for a supercell 15 Å wide. The electrons' smearing of 0.4 eV, with which the phonons were calculated, can hide a weak charge-density wave. For the sums over the Fermi surface, the phonons and their coupling were interpolated onto a much denser mesh.", "The resistivity that is given without an axis is the inverse of the conductivity's mean over directions, the mean free path is a mean too, and the plasma energy a root mean square.", "In our tests on 20 superconductors, λ in r²SCAN was typically 1.5 times the value inferred from experiment."], "caution": "Some of these results are doubtful; see the notes after them.", "values": {"resistivity_300K_microohm_cm": 78, "resistivity_by_axis_300K_microohm_cm": {"a": 70, "b": 150, "c": 58}, "resistivity_rise_300K_percent_per_K": 0.36, "resistivity_77K_microohm_cm": 12, "resistivity_of_8nm_wire_along_best_of_three_axes_300K_microohm_cm": 74, "current_weighted_mean_free_path_300K_nm": 3.7, "drude_lifetime_300K_fs": 7.7, "electronic_thermal_conductivity_by_wiedemann_franz_300K_W_per_m_K": 9.4, "plasma_energy_eV": 2.9, "plasma_energy_by_axis_eV": {"a": 3.1, "b": 2.1, "c": 3.3}, "root_mean_square_fermi_speed_1e6_m_per_s": 0.39, "states_of_both_spins_at_fermi_level_per_eV_per_atom": 0.48, "electron_phonon_coupling_lambda": 0.57, "transport_electron_phonon_coupling": 0.57, "phonon_energy_below_which_half_of_the_transport_coupling_lies_meV": 14, "phonon_energy_below_which_half_of_the_resistivity_at_77K_lies_meV": 14}, "structure": {"cell": {"a": 8.408, "b": 9.014, "c": 14.655}, "sites": [["Sr", "8f", 0.25, 0.25, 0.25], ["La", "8h", 0, 0.2425, 0], ["Ag", "8i", 0, 0, 0.3319], ["Si", "8i", 0, 0, 0.1602], ["Si", "16n", 0.2459, 0, 0.0801]], "relaxed_in": "r²SCAN", "starting_structure": "a calculated one from the Open Quantum Materials Database"}, "ground_state": {"method": "r²SCAN", "program": "dft", "energy_above_hull_meV_per_atom": 1, "magnetic_order": "none"}, "notes_on_the_results": {"notes": ["In μΩ cm, the resistivity is 1207 times the transport coupling, λ_tr, over the square of the plasma energy in eV, times 0.95 for how fully 300 K excites the phonons, and times 0.97 for the rest: the current favours the states that scatter least, and the bands change within kT of the Fermi level. The rise with temperature and the value at 77 K are by Ziman's formula, which at 77 K lay 10 to 80% above the full Boltzmann equation in our tests.", "The wire is a square one along c, the best of three directions at right angles, whose walls scatter every electron diffusely. Wires in other directions may differ: in our two tests on cubic metals, they gave up to 7% more in NiAl, and about twice as much in ReO₃.", "The mean free path isn't scaled to the converged plasma energy, and its convergence with the mesh for the Fermi surface wasn't checked. With an eighth of the points on the mesh for the Fermi surface, the resistivity comes out within 1%, and the wire's differs by under 1%. The full mesh's density of states is within 3% of the converged one. The phonons' own mesh wasn't refined. The phonons were calculated directly at none of the wavevectors that would double the primitive cell, so an instability there could be missed."]}, "run_times": {"this_property": ["r²SCAN single point (12 atoms, 32 k-points): 12 s on 4 vCPUs (Intel Xeon).", "r²SCAN single point (12 atoms, 360 k-points): 13 s on 16 vCPUs (Intel Xeon).", "r²SCAN relaxation (12 atoms, 147 k-points, 3 steps): 8 s on 16 vCPUs (Intel Xeon).", "r²SCAN DFPT electron–phonon coupling with its ground state, Boltzmann resistivity and Eliashberg equations (12 atoms, 72 k-points, 9-point q-mesh, 1,944-point fine k- and q-mesh): 2.7 h on 60 vCPUs (Intel Xeon).", "Together these used 161 vCPU-hours."]}}